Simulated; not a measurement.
{"formula": "Ga4SbAs3", "space_group": "P-43m", "property": "point defect", "of": {"defect": "C on As's site"}, "method": {"name": "HSE06 supercell at one k-point, with the atoms relaxed from where r²SCAN+rVV10 left them after a search in PBEsol, and corrected for its size, with r²SCAN+rVV10's changes of energy in a larger supercell of 96 atoms", "program": "VASP 6.6.1, with our DFT code for the band gap and the permittivities, and pydefect 0.10.1 for the correction", "known_error": "Only two deep acceptors' levels were checked, which were 0.06 and 0.13 eV deeper than measured; those tests had no larger supercell and no relaxation in the hybrid."}, "notes": ["Only the nearest neighbours are listed, so longer bonds may be left out.", "A shallow level's depth isn't the hybrid's own, since the model takes its mass and permittivity from the study in r²SCAN.", "The remaining notes are on the crystal's structure and ground state.", "With spin–orbit coupling a gap in r²SCAN+rVV10 is usually too narrow, so it needn't be nearer the real one than the gap without."], "caution": "Some of these results are doubtful; see the notes after them.", "structure": {"cell": {"a": 5.764}, "sites": [["Ga", "4e", 0.2584, 0.2584, 0.2584], ["Sb", "1a", 0, 0, 0], ["As", "3c", 0, 0.5, 0.5]], "relaxed_in": "r²SCAN+rVV10", "starting_structure": "an ordered model of a disordered alloy, made by putting other elements into a structure from the Materials Project or the Crystallography Open Database and relaxing it with the learned potential PET-OMat"}, "values": {"host_band_gap_eV": 0.84, "stable_charges": [0, -1], "transition_levels": [{"charges": "0/-1", "above_valence_band_eV": 0.03, "below_conduction_band_eV": 0.81, "kind": "shallow acceptor"}]}, "ground_state": {"method": "r²SCAN+rVV10", "program": "our DFT code", "energy_above_hull_meV_per_atom": 29, "magnetic_order": "none"}, "notes_on_the_results": {"notes": ["Charges from +1 to −1 were calculated, in a supercell of 48 atoms whose images lie 10.0 Å apart. There, at one mean-value k-point, away from Γ, VASP relaxed ten defect structures with PBEsol, and then, with r²SCAN+rVV10, the best at each charge that the defect held. A relaxation stops, often at its first step in the second functional, once it is predicted to gain under 4 meV more in the first or 8 meV in the second, and that gain is counted. One that runs out of steps may have up to 50 meV left. The size correction (after Kumagai and Oba) uses a static permittivity of 13.4, from our DFT code's perturbation theory with r²SCAN. That functional gives this crystal a direct gap of only 0.49 eV, so the permittivity is a rough one, from a coarse k-mesh that avoids the points of high symmetry.", "VASP then relaxed the perfect cell and three of the defect's structures in HSE06, on the same lattice but without dispersion forces. The perfect cell's atoms moved by up to 0.01 Å, which gained 0.00 eV, and the defect's structures were given the same moves beforehand. The valence-band top is the perfect cell's highest level, moved by r²SCAN's step from its k-point to the true top. The gap of 0.84 eV is HSE06's by our DFT code on r²SCAN's structure, plus the 0.01 eV by which relaxing widened it at the cell's k-point. These values leave out spin–orbit coupling, which narrows the ground state's gap by 0.14 eV.", "With r²SCAN+rVV10, VASP also relaxed the states that are stable or nearly so in a larger supercell, of 96 atoms whose images lie 14.1 Å apart, and corrected them likewise. That changed their energies by −0.01 eV at −1. HSE06 wasn't run in that cell, and its energies at those charges are given the same changes.", "As the Fermi level rises through the gap, the defect's charge goes from 0 to −1. (0/−1) is shallow: no deeper state of its hole was found, and a hydrogen-like model with a calculated band mass of 0.37 free-electron masses binds it by roughly 0.028 eV. No positive state was found to be stable in the gap.", "Counting from the valence-band top, the study from r²SCAN+rVV10's energies, in HSE06's gap of 0.83 eV on r²SCAN's structure, has (0/−1) shallow, about 0.028 eV from the valence-band top by a hydrogen-like model.", "At a charge of −1, it has 4 Ga at 2.05 Å, where As had 4 Ga at 2.47 Å.", "In HSE06 some of the charge is in a band at a charge of 0, so that state is left out.", "The defect's own relaxation in HSE06 gained 0.02 eV at +1 and 0.01 eV at −1.", "These further numbers aren't settled. A state at a charge of 0 isn't counted, since some of the charge is in a band. If it is counted, then by HSE06's own states, at +1, 0 and −1, (0/−1) lies 0.35 eV inside the valence band. The energy of so spread a hole depends on the cell. At its one k-point, the perfect crystal's highest filled level lies 0.70 eV below the valence-band top, and the hole gains up to 0.11 eV by exchange with itself.", "The remaining notes are on the crystal's structure and ground state.", "In r²SCAN+rVV10, a gap as narrow as this crystal's is often half the real one, or less."]}, "run_times": {"this_property": ["Our DFT code, r²SCAN single point, 2 runs (8 atoms): 6 s (54 k-points) and 8 s (256 k-points) on 4 vCPUs (AMD EPYC).", "Our DFT code, r²SCAN single point with band energies, 3 runs (8 atoms): from 4 s (5×5×5 k-mesh, bands at 4 k-points) to 14 s (128 k-points, bands at 48 k-points) on 4 vCPUs (AMD EPYC), summing to 25 s.", "Our DFT code, HSE06 single point with band energies (8 atoms, 5×5×5 k-mesh, bands at 1 k-point): 26 s on 16 vCPUs (AMD EPYC).", "Our DFT code, r²SCAN DFPT permittivity and Born charges with their ground state (8 atoms, 54 k-points): 3.7 min on 4 vCPUs (Intel Xeon Platinum 8259CL).", "Our DFT code, r²SCAN DFPT Γ-point phonons with their ground state (8 atoms, 54 k-points): 6.3 min on 4 vCPUs (AMD EPYC 9R45).", "pydefect, finite-size charge corrections, 11 runs: 2 to 3 s each on 4 vCPUs (AMD EPYC), summing to 25 s.", "Its runs, timed or not, include those on the perfect crystal, and the semilocal search for the defect's structures."]}}